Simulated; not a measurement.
{"material": "amorphous Ga₀.₉Ta₀.₁O₁.₆ on Ge", "family": "amorphous insulators on silicon, germanium and other cubic channels", "design": {"channel": "Ge", "host": "Ga", "guest": "Ta", "share": 0.1, "nitrogen": 0}, "what": "one cell of amorphous Ga₀.₉Ta₀.₁O₁.₆", "formula": "Ga41Ta5O74", "method": "Quenched from the melt with the learned potential PET-MAD, which also gave the vibrations, and relaxed with its cell in r²SCAN (our DFT code). The gap with vibrations is from one snapshot, so its difference from the gap at rest is noisy. A gap is at Γ. It passes over one filled level for every 20 anions, and up to as many empty ones that are spread over fewer than ten atoms. The optical permittivity is from r²SCAN in VASP.", "check_against_measurements": {"summary": "This method failed its check, against internal photoemission from one group on 12 channels and photoemission from seven groups on silicon. Between channels, a change in the insulator's conduction edge over the channel's valence edge was 0.68 eV off (root mean square), where 0.5 was allowed and predicting no change gives 0.70. A change of insulator was 0.69 eV off for electrons, against 0.64, and 0.87 for holes, against 0.92. Without silica, both were about twice as far off as predicting no change. Against internal photoemission, the conduction edges of insulators other than silica lay 0.5 eV too low on silicon, on average, and 0.5 eV too high on germanium. Barriers for holes were 0.7 eV too high on average, and Al₂O₃'s and HfO₂'s on silicon 0.9 to 2.3 eV too high. Nine of the alloy channels weren't compared, SiGe among them. The channel's gap, which the barrier for electrons subtracts, is unchecked, as are the density, the permittivity and the bonds.", "properties": {}}, "caveats": ["By our own rule, a cell is partly crystallised if its cations' strongest Bragg peak is over half a perfect crystal's. Glassy ones have 0.15 to 0.4 of it, and some lie between.", "The hybrid's gaps of these glasses can miss those of real films by about 2 eV either way. Silica's is 9.9 eV against a measured 8.9 (Afanas'ev and Stesmans, 2000)."], "quench_ps": 15.0, "partly_crystallised": false, "density_g_cm3": 5.455, "optical_permittivity_zz": 3.481, "gap_ev": {"r2scan": 3.037, "hse06": 4.192, "dielectric_dependent_pbe0": 5.308, "dielectric_dependent_pbe0_with_vibrations": 5.18}, "cations": {"Ga": {"anions_around": 4.537, "median_bond_angstrom": 1.896}, "Ta": {"anions_around": 5.8, "median_bond_angstrom": 1.981}}, "largest_force_left_ev_angstrom": 0.058, "structure_from_learned_potential": {"lattice_angstrom": [[11.476, 0.0, 0.0], [0.0, 11.476, 0.0], [0.0, 0.0, 11.476]], "sites_fractional": [["O", 0.0286, 0.4153, 0.1312], ["Ga", 0.5787, 0.4056, 0.3214], ["Ga", 0.8751, 0.7061, 0.1681], ["Ga", 0.4313, 0.5005, 0.1217], ["Ta", 0.7687, 0.6349, 0.6318], ["O", 0.2194, 0.6451, 0.3061], ["O", 0.3227, 0.1339, 0.0313], ["O", 0.8843, 0.0032, 0.4268], ["O", 0.9034, 0.2959, 0.279], ["Ga", 0.2717, 0.288, 0.0739], ["O", 0.224, 0.5356, 0.7606], ["Ga", 0.7921, 0.4263, 0.8509], ["O", 0.3872, 0.3791, 0.7246], ["O", 0.7096, 0.4275, 0.4054], ["Ga", 0.2554, 0.9095, 0.5952], ["Ga", 0.9975, 0.7063, 0.4479], ["O", 0.9132, 0.4106, 0.4993], ["Ga", 0.4509, 0.1129, 0.9274], ["O", 0.2972, 0.0654, 0.6513], ["Ga", 0.5534, 0.9557, 0.1738], ["O", 0.1211, 0.0088, 0.5484], ["O", 0.9902, 0.5772, 0.343], ["O", 0.3118, 0.4019, 0.1924], ["O", 0.7793, 0.1979, 0.4832], ["O", 0.3139, 0.4911, 0.479], ["O", 0.8141, 0.7074, 0.0164], ["Ga", 0.9018, 0.165, 0.384], ["O", 0.0483, 0.8259, 0.3428], ["Ga", 0.5905, 0.3454, 0.0028], ["O", 0.4225, 0.8869, 0.6241], ["O", 0.4232, 0.3799, 0.0009], ["O", 0.6689, 0.9692, 0.0559], ["Ga", 0.7231, 0.4812, 0.1225], ["O", 0.5258, 0.715, 0.4264], ["O", 0.9152, 0.6363, 0.7113], ["O", 0.2116, 0.365, 0.94], ["O", 0.1067, 0.6295, 0.548], ["O", 0.9956, 0.2768, 0.9636], ["Ga", 0.306, 0.3739, 0.359], ["Ga", 0.2594, 0.6493, 0.4834], ["O", 0.07, 0.1841, 0.7314], ["O", 0.0524, 0.1981, 0.441], ["Ta", 0.9723, 0.2432, 0.1396], ["Ga", 0.5853, 0.5996, 0.8923], ["Ga", 0.4971, 0.7554, 0.5766], ["O", 0.4322, 0.5832, 0.8481], ["Ga", 0.9688, 0.9665, 0.5592], ["Ga", 0.1709, 0.1571, 0.6098], ["Ga", 0.0577, 0.7216, 0.6834], ["O", 0.1773, 0.324, 0.5819], ["O", 0.7769, 0.1233, 0.8594], ["O", 0.3092, 0.7671, 0.9069], ["O", 0.6276, 0.2818, 0.6097], ["Ga", 0.0761, 0.448, 0.9753], ["O", 0.7181, 0.4866, 0.6294], ["O", 0.2302, 0.005, 0.2699], ["Ga", 0.2762, 0.4443, 0.6295], ["Ga", 0.4591, 0.0375, 0.6783], ["O", 0.83, 0.6489, 0.4768], ["O", 0.1413, 0.4133, 0.3433], ["O", 0.1438, 0.2158, 0.1594], ["O", 0.8607, 0.314, 0.7602], ["Ga", 0.7214, 0.1134, 0.0099], ["Ga", 0.1506, 0.1389, 0.311], ["O", 0.4952, 0.0977, 0.5095], ["Ga", 0.8447, 0.5114, 0.3763], ["Ga", 0.6448, 0.1351, 0.5439], ["O", 0.7921, 0.575, 0.2269], ["O", 0.4662, 0.9754, 0.8435], ["O", 0.7918, 0.8778, 0.8551], ["O", 0.2825, 0.2072, 0.3764], ["Ta", 0.4861, 0.7154, 0.2689], ["O", 0.4299, 0.9352, 0.0673], ["Ga", 0.3365, 0.4482, 0.8656], ["O", 0.394, 0.6585, 0.1192], ["Ga", 0.3075, 0.68, 0.7636], ["Ga", 0.5341, 0.3147, 0.7314], ["O", 0.5891, 0.5345, 0.0409], ["Ta", 0.9493, 0.1864, 0.8335], ["O", 0.2523, 0.8118, 0.4629], ["O", 0.5808, 0.7611, 0.9305], ["O", 0.7385, 0.589, 0.8294], ["Ga", 0.4459, 0.8463, 0.931], ["O", 0.6386, 0.0173, 0.6539], ["Ga", 0.2857, 0.9888, 0.1188], ["Ga", 0.9557, 0.9154, 0.8498], ["O", 0.577, 0.1833, 0.0047], ["Ga", 0.8956, 0.6567, 0.8812], ["O", 0.8411, 0.1583, 0.0971], ["Ga", 0.9425, 0.935, 0.2877], ["O", 0.6032, 0.8023, 0.1979], ["O", 0.465, 0.3164, 0.3804], ["O", 0.2013, 0.8448, 0.1218], ["O", 0.4782, 0.1737, 0.7786], ["Ga", 0.4374, 0.1529, 0.3717], ["O", 0.0228, 0.661, 0.1465], ["O", 0.3736, 0.6565, 0.6156], ["Ga", 0.7137, 0.8297, 0.992], ["O", 0.6247, 0.3601, 0.1745], ["O", 0.5007, 0.5389, 0.2688], ["O", 0.014, 0.7696, 0.8494], ["O", 0.9656, 0.8093, 0.5762], ["Ga", 0.0612, 0.3602, 0.4716], ["O", 0.6401, 0.7332, 0.649], ["O", 0.5178, 0.0801, 0.2578], ["Ga", 0.7633, 0.3527, 0.5473], ["O", 0.8427, 0.8555, 0.201], ["O", 0.9064, 0.0083, 0.7048], ["Ga", 0.2125, 0.8356, 0.3023], ["O", 0.1876, 0.5644, 0.0539], ["O", 0.9947, 0.088, 0.2496], ["O", 0.3783, 0.8309, 0.2755], ["Ga", 0.2543, 0.7115, 0.0502], ["O", 0.6159, 0.3929, 0.8442], ["Ta", 0.112, 0.5454, 0.2228], ["Ga", 0.7497, 0.0002, 0.7589], ["O", 0.9958, 0.0448, 0.922], ["O", 0.7668, 0.3808, 0.0059], ["O", 0.199, 0.7975, 0.7045], ["O", 0.9485, 0.5084, 0.9049]]}, "structure_after_r2scan": {"lattice_angstrom": [[11.425, 0.065, 0.079], [0.065, 11.434, 0.025], [0.079, 0.025, 11.53]], "sites_fractional": [["O", 0.0315, 0.4159, 0.1321], ["Ga", 0.5784, 0.4059, 0.3185], ["Ga", 0.879, 0.7055, 0.1665], ["Ga", 0.4258, 0.5036, 0.1204], ["Ta", 0.7705, 0.6347, 0.6303], ["O", 0.2231, 0.6447, 0.3065], ["O", 0.3231, 0.1349, 0.0326], ["O", 0.8848, 0.0035, 0.428], ["O", 0.8985, 0.2996, 0.2769], ["Ga", 0.271, 0.2896, 0.0742], ["O", 0.2216, 0.5377, 0.7611], ["Ga", 0.7929, 0.4267, 0.8513], ["O", 0.3845, 0.3793, 0.726], ["O", 0.7055, 0.4333, 0.4044], ["Ga", 0.2581, 0.9092, 0.5955], ["Ga", 0.9987, 0.7049, 0.4465], ["O", 0.9094, 0.4112, 0.4977], ["Ga", 0.4526, 0.1115, 0.9289], ["O", 0.299, 0.0639, 0.656], ["Ga", 0.5538, 0.953, 0.1726], ["O", 0.1231, 0.0106, 0.5509], ["O", 0.9914, 0.5777, 0.3406], ["O", 0.3014, 0.4093, 0.1935], ["O", 0.7745, 0.2006, 0.4784], ["O", 0.3142, 0.4883, 0.481], ["O", 0.8174, 0.7079, 0.0165], ["Ga", 0.8989, 0.1662, 0.3815], ["O", 0.0511, 0.8268, 0.3444], ["Ga", 0.5902, 0.3453, 0.0053], ["O", 0.4247, 0.8854, 0.6247], ["O", 0.4207, 0.38, 0.0048], ["O", 0.6706, 0.9671, 0.0549], ["Ga", 0.7237, 0.4814, 0.1208], ["O", 0.5255, 0.7141, 0.4236], ["O", 0.9166, 0.6331, 0.7092], ["O", 0.2106, 0.3639, 0.94], ["O", 0.1088, 0.6281, 0.5459], ["O", 0.9971, 0.2767, 0.9673], ["Ga", 0.3052, 0.3735, 0.3602], ["Ga", 0.2626, 0.6488, 0.4836], ["O", 0.0739, 0.1828, 0.7387], ["O", 0.0482, 0.1991, 0.4387], ["Ta", 0.9713, 0.2436, 0.1404], ["Ga", 0.5837, 0.5958, 0.8918], ["Ga", 0.4992, 0.7535, 0.5741], ["O", 0.43, 0.5824, 0.8486], ["Ga", 0.9705, 0.9662, 0.558], ["Ga", 0.1731, 0.1559, 0.6156], ["Ga", 0.058, 0.7198, 0.6809], ["O", 0.1743, 0.3224, 0.5842], ["O", 0.7773, 0.1239, 0.86], ["O", 0.3075, 0.7696, 0.9048], ["O", 0.6259, 0.2833, 0.6113], ["Ga", 0.0768, 0.4513, 0.9769], ["O", 0.7163, 0.4879, 0.6301], ["O", 0.2301, 0.0057, 0.2714], ["Ga", 0.2725, 0.4434, 0.6313], ["Ga", 0.4607, 0.0355, 0.682], ["O", 0.8304, 0.6481, 0.4752], ["O", 0.14, 0.4135, 0.3471], ["O", 0.1441, 0.216, 0.1611], ["O", 0.8642, 0.3142, 0.7636], ["Ga", 0.723, 0.1122, 0.0111], ["Ga", 0.1498, 0.1403, 0.3126], ["O", 0.4941, 0.099, 0.5101], ["Ga", 0.8448, 0.5117, 0.3726], ["Ga", 0.6427, 0.1368, 0.5439], ["O", 0.7937, 0.5741, 0.2237], ["O", 0.4686, 0.9742, 0.8441], ["O", 0.7911, 0.8769, 0.853], ["O", 0.2817, 0.2069, 0.3774], ["Ta", 0.4866, 0.7143, 0.2669], ["O", 0.4312, 0.9362, 0.0659], ["Ga", 0.3337, 0.4488, 0.8666], ["O", 0.3935, 0.6631, 0.117], ["Ga", 0.3077, 0.6806, 0.7628], ["Ga", 0.5332, 0.3161, 0.7346], ["O", 0.5874, 0.5332, 0.0412], ["Ta", 0.9507, 0.1869, 0.8392], ["O", 0.2553, 0.812, 0.4629], ["O", 0.5804, 0.7581, 0.9291], ["O", 0.7393, 0.589, 0.8299], ["Ga", 0.4451, 0.8447, 0.9315], ["O", 0.6391, 0.0198, 0.655], ["Ga", 0.286, 0.9909, 0.1203], ["Ga", 0.9552, 0.915, 0.8469], ["O", 0.5773, 0.1828, 0.0052], ["Ga", 0.8949, 0.6565, 0.8783], ["O", 0.8411, 0.1575, 0.0978], ["Ga", 0.9431, 0.9349, 0.2891], ["O", 0.6052, 0.7982, 0.1941], ["O", 0.4643, 0.315, 0.3745], ["O", 0.2015, 0.8481, 0.1224], ["O", 0.4781, 0.1743, 0.7811], ["Ga", 0.4373, 0.1512, 0.3718], ["O", 0.029, 0.6606, 0.1464], ["O", 0.3758, 0.655, 0.6152], ["Ga", 0.7121, 0.8268, 0.9889], ["O", 0.6277, 0.3587, 0.1743], ["O", 0.4954, 0.5375, 0.2668], ["O", 0.0136, 0.7679, 0.8454], ["O", 0.9656, 0.8082, 0.5744], ["Ga", 0.0587, 0.3591, 0.4742], ["O", 0.6414, 0.7348, 0.6475], ["O", 0.5171, 0.0765, 0.2579], ["Ga", 0.7573, 0.3559, 0.5425], ["O", 0.8444, 0.8535, 0.2058], ["O", 0.9079, 0.0075, 0.704], ["Ga", 0.2147, 0.8359, 0.3033], ["O", 0.1927, 0.5647, 0.0504], ["O", 0.9932, 0.0888, 0.2495], ["O", 0.38, 0.833, 0.2735], ["Ga", 0.252, 0.7146, 0.0488], ["O", 0.6135, 0.3951, 0.8462], ["Ta", 0.1181, 0.5426, 0.2234], ["Ga", 0.7504, 0.0022, 0.7587], ["O", 0.993, 0.0417, 0.9238], ["O", 0.7674, 0.3804, 0.0046], ["O", 0.1984, 0.7965, 0.7021], ["O", 0.9491, 0.5088, 0.9058]]}, "run_times": ["r²SCAN and HSE06 on the channel's crystal in our DFT code (8 atoms): 44 s on 16 vCPUs (Intel Xeon).", "melt, quench and vibrations of the glass with PET-MAD, 6 runs (120 atoms): 2,611 to 5,065 s each on 4 vCPUs (AMD EPYC).", "r²SCAN relaxation of the glass in our DFT code, 6 runs (120 atoms): 136 to 478 s each on 16 vCPUs (AMD EPYC, Intel Xeon).", "levels of the glass in our DFT code, once with HSE06 and twice with dielectric-dependent PBE0, 6 runs (120 atoms): 366 to 683 s each on 16 vCPUs (AMD EPYC).", "melt and quench of the insulator on the channel with PET-MAD, 10 runs (250 atoms): 560 to 2,364 s each on 16 vCPUs (AMD EPYC, Intel Xeon).", "r²SCAN relaxation of the stack in our DFT code, 10 runs (250 atoms): 265 to 621 s each on 16 vCPUs (AMD EPYC, Intel Xeon)."]}